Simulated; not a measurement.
{"material": "amorphous SiO₂/largely crystalline HfO₂ with an oxide layer of 50% Ga and 50% V", "family": "dipole layers between amorphous silica and largely crystalline hafnia", "design": {"dopant": "V", "codopant": "Ga", "share": 50}, "added_cations_1e14_per_cm2": {"Ga": 3.63, "V": 3.63}, "method": "Learned potentials made this structure. NEP89 quenched the two films, and PET-MAD relaxed them, and then, with every mass set to 25 u, melted the middle of the stack at 5000 K, held it at 3200 K for 4.5 ps, cooled it to 1400 K in 9 ps and then to 100 K, and relaxed it. r²SCAN at 500 eV (PAW, Γ point, dipole correction) then relaxed it for up to 12 steps, towards 0.12 eV/Å. Atoms tagged 0 stayed where the potentials put them, and those tagged 2 moved as one body. The undoped stacks' and crystalline oxides' values were calculated beforehand in the DFT code, with the same PAW files. A threshold shift is the vacuum step of a blank, which is the same stack with a layer of HfO₂, less this stack's.", "check_against_measurements": "This method missed its check: for six elements, differences between mean shifts were 0.32 V off, where 0.25 was allowed and predicting no change gives 0.44. That supports a large change's direction, and not its size. The other quantities are unchecked. No measured shift was compared for Ga. No measured shift was compared for V.", "limits": "There is no silicon channel, gate metal or fixed charge, and the layer was put at the interface by hand. The potentials have no explicit long-range electrostatics. PET-MAD's energies favour large dipoles more than r²SCAN's do, so it probably exaggerates differences between layers. The slab's free faces can set its gap. The melt's height is fixed by an assumed volume for each oxide, which the added thickness mostly repeats.", "note": "This is one small glass. Its step scatters from glass to glass by 0.6 to 1.2 V, depending on the layer, so only the mean of many is a prediction. A state's shares are as the DFT code divides it among the atoms, and another division would give other shares.", "zero_of_the_shifts": "The blank only adds HfO₂ to HfO₂, which should shift nothing, yet its vacuum step lies 0.26 ± 0.05 V from that of the stack with no layer, for an unknown cause. So the zero of these shifts is unsure by about that much, and those from the blank were mostly more negative than the measured ones. This layer's mean shift is negative from the blank and positive from the stack with no layer, so the calculation doesn't show which way it moves a threshold.", "threshold_shift_of_all_cells_V": {"mean": -0.063, "standard_error": 0.073, "cells": 124, "mean_from_the_stack_with_no_layer": 0.216}, "r2SCAN": {"vacuum_step_hafnia_less_silica_eV": -1.341, "slab_gap_eV": 1.922, "highest_filled_state_shares": {"O": 0.95, "Si": 0.0, "Hf": 0.05, "Ga": 0.0, "V": 0.0}, "lowest_empty_state_shares": {"O": 0.24, "Si": 0.0, "Hf": 0.0, "Ga": 0.04, "V": 0.72}, "threshold_shift_V": -0.159, "largest_force_left_eV_per_angstrom": 0.11, "dopants": {"Ga": {"effective_coordination_number": 4.23, "oxygen_bond_angstrom": 1.883, "share_of_its_oxygens_on_Si": 0.19, "share_of_its_oxygens_on_Hf": 0.38}, "V": {"effective_coordination_number": 4.05, "oxygen_bond_angstrom": 1.742, "share_of_its_oxygens_on_Si": 0.06, "share_of_its_oxygens_on_Hf": 0.44}}, "Si_O_Si_bridges": 46, "oxygens_on_one_Si": 4, "O_O_bonds": 0}, "structure_from_the_learned_potentials": {"cell_angstrom": [10.5, 10.5, 29.0], "elements": "O Si O O O O Si O O O Si O O O Si O O Si O Si O Si O O O Si O Si Si O Si Si O O O O Si O O O O O Si O O O O O Si Si Si Si O O O O O O O O Si O O Si Si Si O O Si O Si O O Hf O Hf Hf Hf Hf O Hf O Hf Hf O O Hf O Hf O Hf O Hf O O Hf O O O Hf O Hf O O O O O O O O O O Hf O O O O O O O O O O O Hf Hf Hf O Hf O O Hf O O O O Hf O Hf O Hf O O O O O O O O O O O Ga V Ga Ga O Ga O O O V O V V O O O", "tags": "010100001001101001000101011101000010001111011110110101011011111010010011112211221221121212112222111112212221122121222111122212211112121112222121111111111111111111111111", "positions_angstrom": [[2.121, 7.28, 5.09], [6.343, 9.424, 9.604], [10.264, 1.556, 7.825], [4.862, 3.102, 13.69], [2.691, 8.242, 7.579], [8.355, 8.876, 6.644], [4.831, 10.38, 5.973], [0.05, 10.174, 5.864], [5.762, 2.143, 11.481], [6.27, 8.581, 8.212], [0.687, 0.964, 6.601], [2.377, 9.256, 11.281], [1.626, 2.616, 9.63], [10.127, 7.461, 5.461], [1.31, 8.019, 11.226], [0.096, 8.623, 7.877], [5.405, 4.219, 6.24], [5.399, 4.451, 9.635], [1.073, 3.748, 7.43], [0.381, 2.865, 8.584], [3.674, 9.359, 5.395], [9.18, 3.121, 11.022], [3.021, 3.514, 5.566], [7.728, 8.972, 10.355], [0.8, 4.905, 5.106], [5.002, 4.757, 13.903], [6.445, 5.319, 13.318], [4.471, 2.064, 12.453], [0.868, 6.426, 5.673], [3.913, 3.959, 9.936], [1.425, 3.586, 5.854], [3.498, 0.993, 8.196], [4.831, 1.484, 5.499], [4.603, 10.494, 7.566], [6.467, 0.533, 9.4], [6.742, 6.724, 6.482], [9.913, 8.779, 6.414], [4.023, 2.496, 7.798], [3.449, 0.652, 9.778], [1.844, 4.776, 11.25], [8.143, 8.825, 12.944], [8.151, 4.214, 11.592], [6.857, 8.356, 6.726], [3.782, 5.451, 13.066], [1.682, 7.005, 12.426], [9.77, 3.553, 9.547], [5.943, 5.367, 10.838], [1.055, 6.288, 7.292], [2.191, 5.469, 12.693], [7.165, 5.428, 11.869], [1.317, 7.613, 8.182], [8.609, 8.228, 11.472], [0.813, 2.128, 5.451], [10.213, 8.435, 11.354], [2.126, 0.716, 7.344], [6.856, 8.469, 15.511], [3.044, 2.592, 11.912], [6.137, 9.443, 5.73], [6.419, 3.218, 9.29], [1.447, 7.337, 9.754], [3.739, 10.114, 11.022], [9.537, 1.709, 18.2], [5.072, 5.328, 15.437], [5.452, 5.758, 6.853], [6.731, 1.903, 10.208], [3.242, 7.932, 6.062], [4.287, 6.706, 6.246], [5.012, 9.187, 10.538], [4.372, 2.923, 6.255], [5.309, 5.519, 8.46], [2.564, 3.467, 10.648], [8.099, 6.719, 11.611], [6.168, 1.716, 18.233], [5.9, 8.367, 19.676], [2.541, 3.367, 21.889], [4.291, 4.781, 22.375], [4.277, 5.557, 18.578], [9.526, 3.105, 19.8], [4.291, 10.028, 22.388], [6.045, 5.893, 22.095], [7.788, 5.721, 18.536], [9.54, 3.363, 21.893], [0.791, 4.778, 22.375], [2.53, 8.47, 19.743], [6.215, 9.689, 18.209], [2.54, 0.641, 22.092], [9.498, 8.322, 19.784], [4.29, 8.654, 23.86], [0.673, 0.524, 18.565], [7.787, 3.406, 23.848], [4.472, 0.543, 18.352], [4.161, 7.135, 19.868], [9.542, 2.112, 23.477], [2.54, 8.615, 21.905], [4.287, 3.409, 23.846], [0.792, 10.026, 22.388], [0.751, 1.962, 20.045], [4.453, 0.505, 16.346], [9.456, 9.603, 18.195], [0.714, 5.632, 18.48], [5.872, 6.914, 17.933], [7.793, 4.779, 22.378], [0.79, 6.213, 23.906], [3.724, 9.052, 18.06], [4.291, 0.97, 23.905], [6.038, 3.368, 21.891], [6.038, 8.616, 21.905], [4.33, 2.001, 19.915], [7.8, 4.51, 20.235], [0.792, 0.969, 23.907], [0.794, 3.407, 23.846], [6.022, 4.478, 18.336], [2.541, 7.36, 23.484], [4.286, 4.48, 20.263], [7.796, 6.212, 23.909], [9.541, 0.636, 22.097], [6.043, 0.641, 22.095], [0.791, 9.756, 20.238], [9.711, 2.794, 15.151], [6.496, 10.482, 14.146], [1.415, 9.022, 17.912], [9.542, 5.891, 22.091], [9.539, 8.612, 21.904], [4.291, 6.214, 23.904], [6.084, 3.065, 19.795], [7.79, 10.026, 22.39], [6.041, 2.117, 23.476], [0.737, 4.485, 20.208], [2.54, 2.963, 19.801], [7.829, 1.953, 20.077], [9.286, 0.262, 14.187], [2.542, 2.117, 23.474], [4.307, 9.778, 20.253], [2.54, 5.893, 22.09], [1.432, 4.694, 13.871], [2.528, 4.376, 18.337], [7.805, 0.522, 18.565], [7.791, 0.967, 23.91], [9.542, 7.359, 23.484], [0.791, 8.654, 23.86], [6.043, 7.362, 23.486], [0.994, 7.142, 19.842], [7.786, 8.653, 23.862], [7.822, 5.979, 16.367], [4.401, 8.092, 15.702], [9.445, 8.133, 15.398], [8.268, 1.808, 10.71], [0.204, 5.794, 16.327], [2.671, 6.692, 17.536], [8.031, 0.555, 16.325], [7.627, 7.241, 19.892], [0.37, 0.382, 16.333], [0.14, 8.976, 16.522], [7.869, 9.602, 14.411], [6.039, 6.796, 16.03], [10.33, 3.894, 13.74], [9.298, 5.484, 14.076], [5.435, 9.737, 15.661], [1.727, 8.459, 15.539], [10.233, 2.914, 12.212], [7.852, 9.743, 20.229], [9.357, 6.329, 15.531], [2.511, 1.3, 18.35], [2.93, 8.187, 16.689], [9.476, 1.179, 15.627], [9.486, 4.449, 18.298], [4.15, 0.427, 12.404], [9.531, 6.922, 18.328]]}, "structure_after_r2SCAN": {"cell_angstrom": [10.5, 10.5, 29.0], "elements": "O Si O O O O Si O O O Si O O O Si O O Si O Si O Si O O O Si O Si Si O Si Si O O O O Si O O O O O Si O O O O O Si Si Si Si O O O O O O O O Si O O Si Si Si O O Si O Si O O Hf O Hf Hf Hf Hf O Hf O Hf Hf O O Hf O Hf O Hf O Hf O O Hf O O O Hf O Hf O O O O O O O O O O Hf O O O O O O O O O O O Hf Hf Hf O Hf O O Hf O O O O Hf O Hf O Hf O O O O O O O O O O O Ga V Ga Ga O Ga O O O V O V V O O O", "tags": "010100001001101001000101011101000010001111011110110101011011111010010011112211221221121212112222111112212221122121222111122212211112121112222121111111111111111111111111", "positions_angstrom": [[2.121, 7.28, 5.09], [6.327, 9.392, 9.615], [10.264, 1.556, 7.825], [4.815, 3.003, 13.686], [2.691, 8.242, 7.579], [8.355, 8.876, 6.644], [4.831, 10.38, 5.973], [0.05, 10.174, 5.864], [5.737, 2.094, 11.474], [6.27, 8.581, 8.212], [0.687, 0.964, 6.601], [2.33, 9.243, 11.258], [1.624, 2.597, 9.614], [10.127, 7.461, 5.461], [1.287, 7.985, 11.213], [0.096, 8.623, 7.877], [5.405, 4.219, 6.24], [5.4, 4.437, 9.628], [1.073, 3.748, 7.43], [0.381, 2.865, 8.584], [3.674, 9.359, 5.395], [9.174, 3.082, 10.987], [3.021, 3.514, 5.566], [7.701, 8.913, 10.356], [0.8, 4.905, 5.106], [4.956, 4.645, 13.871], [6.418, 5.224, 13.34], [4.437, 2.0, 12.428], [0.868, 6.426, 5.673], [3.918, 3.937, 9.928], [1.425, 3.586, 5.854], [3.498, 0.993, 8.196], [4.831, 1.484, 5.499], [4.603, 10.494, 7.566], [6.438, 0.5, 9.415], [6.742, 6.724, 6.482], [9.913, 8.779, 6.414], [4.023, 2.496, 7.798], [3.441, 0.642, 9.774], [1.838, 4.76, 11.204], [8.143, 8.855, 12.921], [8.154, 4.166, 11.588], [6.857, 8.356, 6.726], [3.803, 5.389, 12.99], [1.709, 6.978, 12.402], [9.759, 3.553, 9.527], [5.95, 5.317, 10.853], [1.055, 6.288, 7.292], [2.209, 5.442, 12.643], [7.164, 5.37, 11.896], [1.317, 7.613, 8.182], [8.584, 8.195, 11.492], [0.813, 2.128, 5.451], [10.19, 8.361, 11.341], [2.126, 0.716, 7.344], [6.755, 8.371, 15.281], [3.025, 2.559, 11.883], [6.137, 9.443, 5.73], [6.408, 3.193, 9.285], [1.446, 7.31, 9.745], [3.701, 10.075, 10.995], [9.538, 1.432, 17.829], [4.975, 5.178, 15.42], [5.452, 5.758, 6.853], [6.713, 1.876, 10.2], [3.242, 7.932, 6.062], [4.287, 6.706, 6.246], [4.978, 9.149, 10.526], [4.372, 2.923, 6.255], [5.309, 5.519, 8.46], [2.563, 3.447, 10.623], [8.054, 6.693, 11.673], [6.172, 1.426, 17.907], [5.875, 8.044, 19.392], [2.54, 3.037, 21.575], [4.29, 4.451, 22.061], [4.275, 5.246, 18.215], [9.518, 2.816, 19.476], [4.29, 9.698, 22.074], [6.045, 5.563, 21.78], [7.784, 5.444, 18.257], [9.539, 3.033, 21.579], [0.79, 4.449, 22.061], [2.541, 8.159, 19.434], [6.203, 9.417, 17.988], [2.54, 0.311, 21.778], [9.502, 8.03, 19.488], [4.289, 8.324, 23.546], [0.694, 0.252, 18.282], [7.786, 3.076, 23.533], [4.476, 0.243, 18.048], [4.136, 6.806, 19.543], [9.541, 1.782, 23.163], [2.539, 8.285, 21.591], [4.287, 3.079, 23.532], [0.791, 9.697, 22.074], [0.734, 1.67, 19.739], [4.342, 0.281, 16.054], [9.491, 9.317, 17.881], [0.717, 5.342, 18.172], [5.874, 6.674, 17.685], [7.792, 4.449, 22.064], [0.79, 5.883, 23.592], [3.747, 8.732, 17.73], [4.291, 0.64, 23.591], [6.037, 3.039, 21.577], [6.038, 8.286, 21.591], [4.341, 1.685, 19.613], [7.801, 4.196, 19.926], [0.791, 0.639, 23.592], [0.793, 3.078, 23.531], [6.036, 4.199, 18.03], [2.541, 7.03, 23.17], [4.279, 4.163, 19.917], [7.796, 5.883, 23.594], [9.54, 0.306, 21.783], [6.042, 0.311, 21.78], [0.789, 9.453, 19.927], [9.879, 2.667, 15.071], [6.378, 10.468, 13.96], [1.462, 8.774, 17.599], [9.542, 5.561, 21.776], [9.538, 8.282, 21.589], [4.29, 5.884, 23.59], [6.083, 2.766, 19.472], [7.789, 9.696, 22.076], [6.041, 1.787, 23.161], [0.736, 4.18, 19.888], [2.55, 2.668, 19.487], [7.837, 1.647, 19.749], [9.259, 0.307, 13.985], [2.541, 1.788, 23.16], [4.281, 9.453, 19.947], [2.539, 5.563, 21.776], [1.484, 4.632, 13.817], [2.525, 4.074, 18.011], [7.8, 0.214, 18.261], [7.791, 0.638, 23.596], [9.542, 7.029, 23.17], [0.791, 8.324, 23.546], [6.042, 7.032, 23.172], [0.994, 6.85, 19.517], [7.786, 8.323, 23.547], [7.776, 5.781, 16.099], [4.297, 7.869, 15.321], [9.38, 7.922, 15.192], [8.251, 1.78, 10.68], [0.184, 5.564, 16.072], [2.628, 6.408, 17.234], [8.056, 0.202, 16.039], [7.622, 6.944, 19.616], [0.438, 0.144, 16.043], [0.1, 8.75, 16.269], [7.751, 9.648, 14.382], [6.042, 6.66, 15.808], [10.413, 3.787, 13.644], [9.292, 5.322, 13.85], [5.187, 9.517, 15.211], [1.621, 8.141, 15.262], [10.272, 2.825, 12.124], [7.908, 9.449, 19.922], [9.334, 6.148, 15.314], [2.515, 1.027, 18.068], [2.851, 7.898, 16.39], [9.561, 1.052, 15.466], [9.471, 4.17, 17.985], [4.098, 0.373, 12.392], [9.516, 6.642, 18.041]]}, "run_times": ["melt and quench of 2 cells with the learned potential PET-MAD, 64 runs (168 atoms): 2,579 to 6,578 s each on 4 vCPUs (AMD EPYC, Intel Xeon).", "r²SCAN relaxation, 128 runs (168 atoms): 126 to 1,663 s each on 16 vCPUs (AMD EPYC, Intel Xeon).", "HSE06 single point, 4 runs (168 atoms): 616 to 1,709 s each on 16 vCPUs (AMD EPYC, Intel Xeon)."]}